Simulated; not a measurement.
{"property": "binding of a point defect to a dislocation", "host": "GaAs", "host_structure": "zinc-blende", "dislocation": "90° Shockley partial", "burgers_vector": "1/6⟨112⟩, 2.31 Å long", "line": "⟨110⟩", "glide_plane": "{111}", "core": "As core", "form": "glide set, with the double-period reconstruction", "defect": "interstitial Be", "series": ["Interstitials at the 90° Shockley partial (As core; double period) in GaAs, by defect", "Interstitial Be at the dislocations of GaAs, by dislocation"], "definition": "The defect's energy in the perfect crystal less that at its best place found at the core, each over the same cell without it, so that a positive value means attraction. The defect is defined by the atoms added and removed, and may take any shape. The main value has the Fermi level at the middle of each method's own gap, and on each side the charge that HSE06 makes stable there, among those found. The cores' own bands keep their filling.", "cell": "A periodic cell of 576 atoms, 16.0 Å long along the line, has two straight dislocations of opposite sign, joined by a ribbon of intrinsic stacking fault. Each lies 20 Å from the nearest other, and the cell was strained to cancel its mean stress, except along the line. The two cores are chemically unlike, and can carry opposite charges, which shifts each one's electrostatic potential. One dislocation takes the defect.", "method": "Plane-wave PAW DFT in our DFT code, at 0 K, with no vibrations or spin–orbit coupling. Every run has a cutoff of 330 eV (the middle of its fade, and below the program's default for many elements), with our DFT code's larger frozen core for As, and Gaussian smearing of 0.01 eV. r²SCAN relaxed the structures, at its own lattice. The values in HSE06 and a dielectric-dependent r²SCAN hybrid (8.6% exact exchange, which is 1/ε∞ in r²SCAN) are single points on those. Each supercell's energy follows our DFT code's search for lower electronic states, magnetic ones included. The reference is a perfect supercell of 576 atoms with the same length along the line. Forces are under 0.02 eV/Å, at the k-point (¼, ¼, ¼). Charged cells have Kumagai and Oba's correction, with r²SCAN's static permittivity (a mean of 13.7), and the two cells are aligned by the potential at the atoms farthest from the cores. A charge counts only where our own test finds its carriers bound to the defect, and not spread through the cell or along a core. A carrier that only a hybrid's own relaxation would trap is missed.", "search": "At the core the learned potential PET-MAD made 96 relaxations, from unlike hollows and other places and from random leaps. At each charge of the main search another learned potential relaxed 76 starts. In 192 more in all, the interstitial had changed places with a near atom. DFT relaxed 45 structures: the lowest of those, and at other charges its own lowest and some with a bond opened, and some for their likeness to the crystal's best. The perfect crystal was searched likewise, with 14 in DFT.", "known_errors": "This kind of calculation missed its small check against measurements. In Si, r²SCAN binds neutral O 44% and neutral B 90% more strongly than measured, and neutral Au 53% more weakly, though measurements average over sites. A weaker check of sites, mostly against images of nitride alloys, passed with 9 of 10: in eight cases in GaN, AlN and diamond (four from one experiment) r²SCAN puts the solute on the observed side of the core, as its size alone would, and in GaN it picks the dislocation that gathers more Al, but not the one that gathers more Mg. Binding energies in other hosts, and the charge levels, are unchecked. In 15 repeats, a cell with 1.8 times the atoms changed r²SCAN's binding by 0.025 eV (3%) on average, and by up to 0.08 eV (20%) for a charged dopant in GaAs. In 5, a longer line changed it by 0.016 eV (1%) on average. In 29 random cases, two searches from different seeds, one twice as wide and neither with exchanges of atoms, gave main values within 0.05 eV in 25. For a vacancy and an interstitial in SiC they differed by 0.6 and 0.7 eV (19 and 66%). In 6 cases the energy at some charge differed by over 0.1 eV, so the other charges and the levels are less sure. On 67 bindings in 14 semiconductors, r²SCAN in VASP differed by 0.024 eV (2%) on average, and at most by 0.18 eV (43%), for Cu in InP. That leaves out five in which VASP ended in another spin state, and those in which it gave no value. In 58 tests of r²SCAN, PBEsol and RPBE on small cells, these settings gave forces within 0.5% of those at 600 eV with the default cores.", "doubts": ["A charged defect's binding here includes the electrostatic potential of a charged line, which depends on the distance to the other core, and in a real crystal on its screening.", "Some of these results are doubtful; see the notes after them."], "charge": {"at_the_core": -2, "in_the_perfect_crystal": 2}, "binding_energy_eV": {"r²SCAN": 2.37, "HSE06": 2.23, "dielectric-dependent r²SCAN hybrid": 2.48}, "agreement": "All find attraction. They span 0.25 eV, or 11% of their mean size.", "second_code": {"about": "r²SCAN single points on the same structures and k-points, in VASP at 520 eV with its own PAW files and from the same starting moments, with the charge +2 on both sides.", "binding_eV": {"VASP": -0.12, "our DFT code": -0.12}}, "by_charge": {"+2": {"r²SCAN at the core": "4 As + 4 Ga at 2.33–2.90 Å, 0.0 μB, and metastable, as freeing carriers to a band gains 0.83 eV", "r²SCAN in the perfect crystal": "4 As + 6 Ga at 2.41–2.94 Å, 0.0 μB"}, "+1": {"r²SCAN at the core": "4 As + 4 Ga at 2.34–2.91 Å, 1.0 μB, and metastable, as freeing carriers to a band gains 1.23 eV", "r²SCAN in the perfect crystal": "4 As + 6 Ga at 2.40–2.94 Å, 1.0 μB"}, "0": {"r²SCAN at the core": "3 As + 1 Ga at 2.11–2.43 Å, 0.0 μB", "r²SCAN in the perfect crystal": "4 As + 1 Ga at 2.22–2.43 Å, 0.0 μB", "binding_eV": {"r²SCAN": 1.81, "HSE06": 1.65}}, "−1": {"r²SCAN at the core": "3 As + 1 Ga at 2.11–2.45 Å, 1.0 μB, and metastable, as freeing carriers to a band gains 0.09 eV", "r²SCAN in the perfect crystal": "not calculated"}, "−2": {"r²SCAN at the core": "2 As + 1 Ga at 2.12–2.16 Å, 0.0 μB", "r²SCAN in the perfect crystal": "not calculated"}, "−3": {"r²SCAN at the core": "3 As + 1 Ga at 2.09–2.51 Å, 1.0 μB, but not stable while the clean core is neutral, so the core itself may hold these carriers", "r²SCAN in the perfect crystal": "not calculated"}}, "charge_levels": {"about": "Transitions between the charges that count, in eV above the perfect crystal's valence edge, so with no shallow, hydrogen-like ones. HSE06 has only the charges that r²SCAN makes stable, or nearly so, in or near its gap, at the core or in the crystal. The core's are given only within the window in which the clean core stays neutral, as judged by the clean array's bands and by opening a bond to trap two carriers. Here it's narrowed by a deeper trap, which separate runs found by relaxing a guest's charged form without the guest.", "r²SCAN": {"crystal's_gap": 0.96, "in_the_perfect_crystal": {"+2/0": 0.55}, "window": [0.2, 0.51], "at_the_core": "none found", "binding_eV_with_the_Fermi_level_at_the_window's_ends": [1.26, 2.5]}, "HSE06": {"crystal's_gap": 1.36, "in_the_perfect_crystal": {"+2/0": 0.76}, "window": [0.25, 0.78], "at_the_core": {"0/−2": 0.31}, "binding_eV_with_the_Fermi_level_at_the_window's_ends": [0.63, 2.58]}}, "by_place": {"about": "r²SCAN's binding at each unlike place that it relaxed, with the charge +2 there and in the perfect crystal. It leaves out 5 where the defect didn't hold that charge or the other dislocation changed, which may be lower.", "columns": ["x from the core's middle (Å)", "y", "the clean site's volume (% over the crystal's)", "nearest atoms", "binding (eV)"], "rows": [[-1.0, -4.6, -3.3, "4 As + 4 Ga at 2.33–2.90 Å", -0.12], [-1.0, -4.6, -3.5, "4 As + 5 Ga at 2.33–2.91 Å", -0.18], [-3.4, 5.5, 2.3, "4 As + 2 Ga at 2.36–2.89 Å", -0.24]]}, "structures_in_r²SCAN": {"about": "Of the main states. Atoms are given in Å from the guest, with z along the line, and at the core y normal to {111}. The crystal's nearest neighbours are 2.45 Å apart. An interstitial's clean site is the six nearest atoms of the clean cell. A Löwdin charge depends on its basis, and suits only a comparison of the two places.", "clean_core": {"period_ang": 8.02, "in_8.02_ang_of_line": {"rings_of_3_4_5_or_7_atoms": {"5": 4, "7": 8}, "atoms_without_their_four_usual_neighbours": {"As bonded to 1 As and 3 Ga": 4}}, "shortest_and_longest_bonds_ang": {"Ga–As": [2.39, 2.58], "As–As": [2.51, 2.51]}, "least_and_greatest_bond_angle_deg": [94, 133]}, "at_the_core": {"ang_from_the_core's_middle": 1.5, "side": "level with its middle", "clean_site's_Voronoi_volume_percent_over_the_crystal's": 3.1, "electron's_potential_energy_at_the_clean_site_over_the_far_atoms'_eV": -0.49, "nearest_atoms": "2 As + 1 Ga at 2.12–2.16 Å", "host_atoms_that_moved_over_0.3_bonds": 4, "Lowdin_charge_e": 1.36, "moment_added_to_the_cell_muB": 0.0, "charge_correction_eV": 0.2, "atoms": ["Be 0.00 0.00 0.00", "As 2.04 -0.26 0.48", "As -0.39 -0.37 -2.06", "Ga -1.91 0.50 0.87", "Ga -1.08 -2.70 -1.62", "As -1.34 3.01 0.48", "Ga 3.00 0.64 -1.54", "As -0.15 -3.42 0.54", "Ga 2.17 -2.69 0.48", "As -1.95 -0.32 3.22", "As 1.76 -0.41 -3.36", "Ga 2.98 0.73 2.44", "Ga -1.34 -2.68 2.59", "Ga 1.10 3.81 0.45", "Ga -1.93 0.71 -3.56", "As 2.37 3.06 -1.57", "As -4.24 -0.16 0.42"]}, "in_the_perfect_crystal": {"nearest_atoms": "4 As + 6 Ga at 2.41–2.94 Å", "host_atoms_that_moved_over_0.3_bonds": 0, "Lowdin_charge_e": 1.48, "moment_added_to_the_cell_muB": 0.0, "charge_correction_eV": 0.22, "atoms": ["Be 0.00 0.00 0.00", "As -0.01 -2.41 0.00", "As 2.27 0.81 0.00", "As -1.14 0.81 -1.97", "As -1.14 0.81 1.97", "Ga 2.38 -1.69 0.00", "Ga -1.21 -1.68 -2.07", "Ga 1.19 1.70 -2.07", "Ga -1.21 -1.68 2.07", "Ga 1.19 1.70 2.07", "Ga -2.40 1.70 0.00"]}}, "notes_on_the_results": {"doubts": ["Atoms over two bonds from the defect moved by up to 1.3 Å, so the core has shifted or been rebuilt, and the value holds for one defect in each 16 Å of line."]}, "run_times": ["r²SCAN relaxation of the host alone in the dipole's cell, with a search for lower electronic states, in our DFT code (576 atoms): 49 s on one H100.", "a search of a defect's sites and shapes, with the learned potential PET-MAD, 2 runs (576 atoms): 349 to 514 s each on 16 vCPUs (AMD EPYC).", "r²SCAN relaxation of the defect in the dipole's cell, with a search for lower electronic states, in our DFT code, 45 runs (577 atoms): 47 to 115 s each on one H100.", "relaxations with a learned potential, and not DFT, 15 runs (577 atoms): 7 to 27 s each on one shared H100.", "r²SCAN relaxation of the host after the guest has left, in the dipole's cell, with a search for lower electronic states, in our DFT code, 8 runs (576 atoms): 61 to 85 s each on one H100.", "HSE06 single point of the defect in the dipole's cell, with a search for lower electronic states, in our DFT code, 4 runs (577 atoms): 103 to 113 s each on one H100.", "HSE06 single point of the host alone in the dipole's cell, with a search for lower electronic states, in our DFT code (576 atoms): 87 s on one H200.", "r²SCAN relaxation of carriers that the clean core traps, in the dipole's cell, with a search for lower electronic states, in our DFT code, 2 runs (576 atoms): 57 to 72 s each on one H200.", "HSE06 single point of carriers that the clean core traps, in the dipole's cell, with a search for lower electronic states, in our DFT code (576 atoms): 92 s on one H200.", "dielectric-dependent r²SCAN hybrid single point of the defect in the dipole's cell, with a search for lower electronic states, in our DFT code (577 atoms): 132 s on one H100.", "dielectric-dependent r²SCAN hybrid single point of the host alone in the dipole's cell, with a search for lower electronic states, in our DFT code (576 atoms): 120 s on one H200.", "r²SCAN relaxation of the host alone in the perfect supercell, with a search for lower electronic states, in our DFT code (576 atoms): 41 s on one H100.", "r²SCAN relaxation of the defect in the perfect supercell, with a search for lower electronic states, in our DFT code, 14 runs (577 atoms): 47 to 456 s each on one H100.", "HSE06 single point of the defect in the perfect supercell, with a search for lower electronic states, in our DFT code, 2 runs (577 atoms): 98 to 101 s each on one H100.", "HSE06 single point of the host alone in the perfect supercell, with a search for lower electronic states, in our DFT code (576 atoms): 87 s on one H200.", "dielectric-dependent r²SCAN hybrid single point of the defect in the perfect supercell, with a search for lower electronic states, in our DFT code (577 atoms): 127 s on one H100.", "dielectric-dependent r²SCAN hybrid single point of the host alone in the perfect supercell, with a search for lower electronic states, in our DFT code (576 atoms): 114 s on one H200."]}